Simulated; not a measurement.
{"formula": "SrLaZn2", "space_group": "P4/mmm", "property": "relaxed structure and formation energy", "method": {"name": "r²SCAN", "program": "dft", "known_error": "On alloys and other crystals with few anions or none in our tests, it missed measured formation enthalpies by 0.05 eV per atom and volumes by 1.5% on average. Its competing phases and elements may have used any of our builds. Put on one zero, their energies agreed within 0.13 meV per atom in nine of ten, but about one magnetic run in fifty ended in another state."}, "notes": ["A learned potential took the relaxation's first steps, and DFT finished it. No distortion of lower symmetry was looked for, except any that an order of spins or orbitals brings, so the crystal may be unstable against one.", "The hull is built from a list of measured and predicted phases of these elements, in the same method. Most of those were relaxed by a learned potential and then loosely by DFT, which in a few left the potential's cell as it was.", "The states at the Fermi level are averaged over about 0.1 eV.", "The formation energy is relative to fcc Sr (ferromagnetic in r²SCAN, unlike the real metal; the moments lower that metal by about 8 meV per Sr atom), double hcp La and hcp Zn."], "structure": {"cell": {"a": 5.409, "c": 3.785}, "sites": [["Sr", "1a", 0, 0, 0], ["La", "1c", 0.5, 0.5, 0], ["Zn", "2e", 0, 0.5, 0.5]], "relaxed_in": "r²SCAN", "before_relaxation": {"source": "a calculated one from the Alexandria database", "space_group": "P4/mmm", "cell": {"a": 5.425, "c": 3.808}, "sites": [["Sr", "1a", 0, 0, 0], ["La", "1c", 0.5, 0.5, 0], ["Zn", "2e", 0, 0.5, 0.5]]}}, "values": {"formation_energy_eV_per_atom": -0.245, "energy_above_hull_meV_per_atom": 55, "cohesive_energy_eV_per_atom": 2.41, "band_gap_eV": 0.0, "states_at_fermi_level_per_eV_per_atom": 0.65, "unenhanced_sommerfeld_coefficient_mJ_per_K2_per_mol_of_atoms": 1.52, "density_g_per_cm3": 5.36, "volume_Å3_per_atom": 27.68, "magnetic_order": "none", "dimensions_of_bonding": 3, "is_polar": false, "nearest_neighbours_Å": {"La–Zn": 3.3, "Sr–Zn": 3.3}, "neighbours": {"Sr": "8 Zn at 3.30 Å, 2 Sr at 3.78 Å and 4 La at 3.82 Å", "La": "8 Zn at 3.30 Å, 2 La at 3.78 Å and 4 Sr at 3.82 Å", "Zn": "4 Sr at 3.30 Å and 4 La at 3.30 Å"}, "shortest_distances_of_other_pairs_Å": {"Zn–Zn": 3.78}, "lowest_mixture_of_other_formulas": [{"formula": "LaZn2", "space_group": "Imma", "share_of_atoms": 0.75, "formation_energy_eV_per_atom": -0.4, "structure_is_from": "the Materials Project"}, {"formula": "Sr", "share_of_atoms": 0.25}], "energy_above_that_mixture_meV_per_atom": 55}, "notes_on_the_results": {"notes": ["Another structure of this formula, one built by analogy with a form of CaLaZn₂, in space group Fm-3m, is level with the crystal, and has nearly the same volume.", "No lower state came from starting with parallel or opposed spins."]}, "run_times": {"relaxation_and_ground_state": ["The learned potential PET-MAD, first guess at the structure, which DFT may not use (4 atoms): 12 s on 4 vCPUs (Intel Xeon).", "r²SCAN single point, 9 runs: from 5 s (4 atoms, 384 k-points, light settings) to 15 s (8 atoms, 192 k-points, spin-polarised, light settings) on 4 vCPUs, summing to 88 s.", "r²SCAN relaxation (4 atoms, 350 k-points, 4 steps): 9 s on 4 vCPUs (Intel Xeon).", "r²SCAN relaxation (4 atoms, 1,944 k-points, 4 steps): 11 s on 16 vCPUs (AMD EPYC).", "r²SCAN single point with band energies (4 atoms, 384 k-points, bands at 198 k-points): 10 s on 4 vCPUs (Intel Xeon).", "Together these used 11 vCPU-minutes."]}}